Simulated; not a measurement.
{"material": "amorphous Hf₇₄Al₁₈La₈ oxynitride with 25% N", "nominal_atomic_percent": {"Al": 6.76, "Hf": 27.8, "La": 3.01, "N": 15.61, "O": 46.83}, "how_its_cells_were_made": "The learned potential PET-MAD-S 1.6 cooled 6 melts of about 101 atoms (starting temperature 4400 to 4500 K) at 97 to 99 K/ps, with its pressure corrected to DFT's, to 45% of their starting temperature, and then to 300 K in a few ps. VASP, in r²SCAN+rVV10 without spin, then relaxed each glass's atoms and volume at 0 K. Springs kept the hot anions from pairing. So fast a quench leaves more disorder than a real glass has, and the composition may really crystallise or unmix.", "cells": 6, "density": {"method": "The volume that VASP's r²SCAN+rVV10 gave after the learned potential's quench.", "known_error": "It was 4% from the measured density (root mean square) in 45 oxide glasses and dense films.", "g_per_cm3": 8.51}, "thermal_conductivity": {"method": "Calculated by the harmonic theory of Allen and Feldman, in r²SCAN+rVV10 without spin, by our plane-wave PAW DFT code. That relaxed each cell's atoms again at its volume, to 0.003 eV/Å, and found its force constants by perturbation theory, at 500 eV and Γ. They were interpolated to 4×4×4 wavevectors, with the long-ranged forces of the Born charges. A mode's diffusivity sums its couplings to the others by the heat flux, and we gave that sum's delta function a Gaussian's standard deviation of 1.1 to 1.2 meV, which is four spacings of the lower half of the modes. The modes have Bose–Einstein statistics, and the structure is frozen at every temperature. Anharmonicity, the long free paths of sound waves, any electrons' heat and a film's interfaces are left out.", "known_error": "It usually reads low, and it failed its check on films. For about 55 bulk oxide glasses at room temperature, it gave a median 0.8 of the measured value, and 0.65 to 1.1 for eight in ten. About a quarter of those were measured as diffusivities, which we multiplied by our own heat capacities. For 19 oxide and nitride films the median was 0.8 too, but that range was 0.5 to 1.6, and it predicted the changes between one laboratory's films no better than assuming none. In–Zn and In–Ga–Zn oxides read 0.45 to 0.75, and no oxide of Hf or Zr could be checked. Other temperatures are nearly unchecked, and the cold values can be much lower still, as Si₃N₄'s was at 100 K.", "numerical_tests": "In tests on three to fourteen oxide cells each, other k-points, a higher cutoff or HSE06 moved the value at 300 K by under 2%. Twice the atoms moved Al₂O₃'s by 2%, and SiO₂'s by −1 ± 8%. VASP's force constants, with our own sum, agreed within 3% in two cells.", "cautions": ["Some of these results are doubtful; see the notes after them."], "at_300_k_w_per_m_k": 0.766, "its_standard_error_over_the_cells": 0.009, "by_cell_at_300_k_w_per_m_k": {"1": 0.726, "2": 0.758, "3": 0.764, "4": 0.777, "5": 0.789, "6": 0.784}, "thermal_diffusivity_at_300_k_mm2_per_s": 0.317, "by_temperature_w_per_m_k": {"100 K": 0.373, "150 K": 0.512, "200 K": 0.623, "250 K": 0.706, "300 K": 0.766, "400 K": 0.844, "500 K": 0.887, "600 K": 0.914}, "notes_on_the_results": {"cautions": ["In cell 6, some interpolated modes away from Γ are imaginary, and are left out."]}}, "minimum_thermal_conductivity": {"method": "Cahill and Pohl's formula, for comparison, with the speeds of sound from Voigt's averages of VASP's r²SCAN+rVV10 elastic constants. For those a learned potential proposed how the ions follow a strain.", "known_error": "For about 75 oxides and nitrides, the value at 300 K was a median 1.0 times the measured one, and 0.7 to 1.6 for eight in ten. Such cells' Young's moduli average about a fifth under the measured ones, so the speeds are probably a tenth low.", "longitudinal_and_transverse_speeds_km_per_s": [4.8, 2.55], "at_300_k_w_per_m_k": 0.91, "at_high_temperature_w_per_m_k": 1.0}, "thermodynamics": {"method": "Our harmonic sums over the same r²SCAN+rVV10 modes of our DFT code, at constant volume.", "known_error": "They weren't checked against measurements. They leave out anharmonicity, expansion, the glass transition and the configurational entropy.", "heat_capacity_j_per_g_k": {"100 K": 0.12, "150 K": 0.177, "200 K": 0.223, "250 K": 0.258, "300 K": 0.284, "400 K": 0.318, "500 K": 0.338, "600 K": 0.35}, "vibrational_entropy_at_300_k_j_per_k_and_mole_of_atoms": 20.0, "zero_point_energy_mev_per_atom": 70.0}, "vibrations": {"method": "Our sums over the same harmonic r²SCAN+rVV10 modes and Allen–Feldman diffusivities of our DFT code, with the cells pooled. A participation ratio is 1 where all atoms share a mode's energy equally.", "known_error": "They weren't checked against measurements. In four cells of various glasses, VASP's wavenumbers agreed within about 5 cm⁻¹ (root mean square). So small a cell describes the lowest band poorly, and overstates a localised mode's participation ratio.", "columns": ["per cent of the modes", "their mean diffusivity in mm²/s", "per cent of the conductivity at 300 K", "their mean participation ratio at Γ", "per cent of the infrared intensity at Γ, by the Born charges of every cell"], "by_wavenumber_per_cm": {"0 to 50": [1.9, 0.737, 6.0, 0.16, 0.1], "50 to 100": [8.5, 0.441, 15.7, 0.23, 0.8], "100 to 150": [10.6, 0.358, 15.6, 0.25, 1.5], "150 to 200": [8.5, 0.292, 10.0, 0.29, 2.8], "200 to 250": [7.4, 0.234, 6.7, 0.32, 5.4], "250 to 300": [6.0, 0.245, 5.4, 0.31, 9.4], "300 to 350": [6.6, 0.274, 6.3, 0.31, 12.1], "350 to 400": [6.2, 0.309, 6.3, 0.32, 11.0], "400 to 450": [6.7, 0.311, 6.3, 0.33, 11.3], "450 to 500": [6.5, 0.299, 5.4, 0.31, 9.8], "500 to 550": [6.2, 0.285, 4.5, 0.3, 8.9], "550 to 600": [5.6, 0.283, 3.7, 0.27, 9.0], "600 to 650": [4.6, 0.281, 2.7, 0.25, 5.2], "650 to 700": [4.0, 0.287, 2.2, 0.25, 3.5], "700 to 750": [3.5, 0.271, 1.6, 0.22, 3.2], "750 to 800": [3.6, 0.2, 1.1, 0.17, 2.2], "800 to 850": [2.2, 0.126, 0.4, 0.1, 1.8], "850 to 900": [1.0, 0.079, 0.1, 0.05, 1.1], "900 to 950": [0.3, 0.031, 0.0, 0.03, 0.4], "950 to 1000": [0.1, 0.057, 0.0, 0.03, 0.2]}}, "dielectric_response": {"method": "Perturbation theory in r²SCAN+rVV10 by our DFT code, on a shifted 2×2×2 mesh, with the ions' part from the harmonic modes at Γ. One soft mode can dominate that part in a cell, so these are medians over every cell.", "known_error": "These weren't themselves checked against measurements. In 356 oxide cells both constants were a median 2% above those of a method in VASP, whose static constant erred by about 25% against measured oxides. That one was 1.6 to 1.8 times too high for five of nine films with much La or Zr, and only 0.4 to 0.6 of the four highest measured constants, those of Nb₂O₅, SrTa₂O₆, LaLuO₃ and a bismuth borate.", "electronic_dielectric_constant": 4.82, "static_dielectric_constant": 20.0, "mean_born_charges_e": {"Al": 2.94, "Hf": 4.75, "La": 4.36, "N": -3.06, "O": -2.5}}, "run_times": ["r²SCAN+rVV10 relaxation, perturbation theory with a field and Allen–Feldman sums in our DFT code, 6 runs (96 to 104 atoms): 849 to 1,031 s each on 16 vCPUs (AMD EPYC)."]}